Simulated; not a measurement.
{"formula": "ZrPd4Zn3", "space_group": "R-3m", "property": "orbital make-up of the electronic states", "method": {"name": "r²SCAN, with Löwdin's projections of the states", "program": "our DFT code", "known_error": "In our tests on 61 crystals, our DFT code and VASP agreed within 0.05 eV on a centre and 1 point on a share nine times in ten, but another choice of orbitals often changes a share by 10 to 60% of itself, and typically moves a centre by 0.1 eV, or by 0.3 for an early metal's d and 0.7 for a metal's p."}, "notes": ["Our DFT code projects the states on free atoms' orbitals, made orthogonal by Löwdin's method, and our own script averages over energy, so counts and shares are approximate.", "A shell's centre is the mean energy of the middle 80% of its filled states, over all its element's atoms, and its marks are the means around their 10% and 90% points. Its count includes its share of the bonds, so a formally empty shell has one too.", "In our tests against measurement (in arXiv:1505.05245 and arXiv:2007.11150), r²SCAN put the d states of Zn and Cd 1.6 to 3.2 eV too high.", "Energies are from the Fermi level, and states are counted down to −12 eV, or −17 for Zr 4d and Zn 3d. A shell may have gaps between its marks, so its centre is a mean and needn't be a level. Weight in a distant band can pull a mark far out, and the centre too.", "Densities of states are of both spins, and are converged to about 5%, except beside narrow peaks and in dips. Those at the Fermi level are averaged over about 0.1 eV, so beside a steep edge they take in its tail."], "caution": "Some of these results are doubtful; see the notes after them.", "structure": {"cell": {"a": 4.421, "c": 21.446}, "sites": [["Zr", "3a", 0, 0, 0], ["Pd", "6c", 0, 0, 0.1274], ["Pd", "6c", 0, 0, 0.382], ["Zn", "3b", 0, 0, 0.5], ["Zn", "6c", 0, 0, 0.2508]], "relaxed_in": "r²SCAN", "starting_structure": "a calculated one from the Alexandria database"}, "values": {"filled_shells": {"Zr 4d": {"electrons_per_atom": 3.0, "centre_eV": -3.11, "lower_mark_eV": -6.0, "upper_mark_eV": -0.3}, "Pd 4d": {"electrons_per_atom": 9.4, "centre_eV": -3.51, "lower_mark_eV": -5.3, "upper_mark_eV": -2.1}, "Zn 3d": {"electrons_per_atom": 10.0, "centre_eV": -7.43, "lower_mark_eV": -7.7, "upper_mark_eV": -6.7}}, "states_at_the_fermi_level_per_eV_per_atom": 0.41, "mean_states_per_eV_per_atom_in_ranges_from_the_fermi_level": {"−1.5 to 0 eV": 0.35, "−0.3 to 0 eV": 0.48, "0 to 0.3 eV": 0.39, "0 to 1.5 eV": 0.43}, "shares_at_the_fermi_level_percent": {"Pd 4d": 28, "Zr 4d": 27, "Zn 3d": 1, "the rest": 44}, "states_at_the_fermi_level_per_eV_per_atom_of_its_element": {"Zr 4d": 0.88, "Pd 4d": 0.24, "Zn 3d": 0.007}}, "ground_state": {"method": "r²SCAN", "program": "our DFT code", "energy_above_hull_meV_per_atom": 39, "magnetic_order": "none"}, "notes_on_the_results": {"notes": ["Within 1.5 eV of the Fermi level the density of states, per eV and atom and averaged over about 0.1 eV, is highest (0.63) at −0.45 eV. Within 1.5 eV of the Fermi level it is lowest (0.17) at −0.80 eV.", "The rest of the states lies in shells that aren't named, such as most elements' outer s, or in no orbital, as between the atoms. At the Fermi level it is so large that the named shells are a poor description. Most metals' empty p shells aren't projected on, so their neighbours' counts and shares take in part of that weight."]}, "run_times": {"this_property": ["Our DFT code, r²SCAN single point with density of states (8 atoms, 10×10×10 k-mesh, 17×17×17 k-mesh for the density of states): 29 s on 16 vCPUs (AMD EPYC)."]}}